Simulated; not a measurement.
{"material": "amorphous SiO₂/largely crystalline HfO₂ with an oxide layer of 75% Ti and 25% V", "family": "dipole layers between amorphous silica and largely crystalline hafnia", "design": {"dopant": "V", "codopant": "Ti", "share": 75}, "added_cations_1e14_per_cm2": {"Ti": 5.44, "V": 1.81}, "method": "Learned potentials made this structure. NEP89 quenched the two films, and PET-MAD relaxed them, and then, with every mass set to 25 u, melted the middle of the stack at 5000 K, held it at 3200 K for 4.5 ps, cooled it to 1400 K in 9 ps and then to 100 K, and relaxed it. r²SCAN at 500 eV (PAW, Γ point, dipole correction) then relaxed it for up to 12 steps, towards 0.12 eV/Å. Atoms tagged 0 stayed where the potentials put them, and those tagged 2 moved as one body. The undoped stacks' and crystalline oxides' values were calculated beforehand in the DFT code, with the same PAW files. A threshold shift is the vacuum step of a blank, which is the same stack with a layer of HfO₂, less this stack's.", "check_against_measurements": "This method missed its check: for six elements, differences between mean shifts were 0.32 V off, where 0.25 was allowed and predicting no change gives 0.44. That supports a large change's direction, and not its size. The other quantities are unchecked. Measured with Ti alone, in other stacks: about +0.25 V for 1 nm of its oxide (Maeng et al., Applied Physics Letters 96, 082905, 2010). No measured shift was compared for V.", "limits": "There is no silicon channel, gate metal or fixed charge, and the layer was put at the interface by hand. The potentials have no explicit long-range electrostatics. PET-MAD's energies favour large dipoles more than r²SCAN's do, so it probably exaggerates differences between layers. The slab's free faces can set its gap. The melt's height is fixed by an assumed volume for each oxide, which the added thickness mostly repeats.", "note": "This is one small glass. Its step scatters from glass to glass by 0.6 to 1.2 V, depending on the layer, so only the mean of many is a prediction. A state's shares are as the DFT code divides it among the atoms, and another division would give other shares.", "zero_of_the_shifts": "The blank only adds HfO₂ to HfO₂, which should shift nothing, yet its vacuum step lies 0.26 ± 0.05 V from that of the stack with no layer, for an unknown cause. So the zero of these shifts is unsure by about that much, and those from the blank were mostly more negative than the measured ones. This layer's mean shift is negative from the blank and positive from the stack with no layer, so the calculation doesn't show which way it moves a threshold.", "threshold_shift_of_all_cells_V": {"mean": -0.18, "standard_error": 0.066, "cells": 126, "mean_from_the_stack_with_no_layer": 0.095}, "r2SCAN": {"vacuum_step_hafnia_less_silica_eV": -1.569, "slab_gap_eV": 2.215, "highest_filled_state_shares": {"O": 0.94, "Si": 0.0, "Hf": 0.06, "Ti": 0.0, "V": 0.0}, "lowest_empty_state_shares": {"O": 0.26, "Si": 0.0, "Hf": 0.01, "Ti": 0.08, "V": 0.64}, "threshold_shift_V": 0.542, "largest_force_left_eV_per_angstrom": 0.082, "dopants": {"Ti": {"effective_coordination_number": 4.42, "oxygen_bond_angstrom": 1.868, "share_of_its_oxygens_on_Si": 0.24, "share_of_its_oxygens_on_Hf": 0.6}, "V": {"effective_coordination_number": 3.93, "oxygen_bond_angstrom": 1.745, "share_of_its_oxygens_on_Si": 0.12, "share_of_its_oxygens_on_Hf": 0.62}}, "Si_O_Si_bridges": 42, "oxygens_on_one_Si": 12, "O_O_bonds": 0}, "structure_from_the_learned_potentials": {"cell_angstrom": [10.5, 10.5, 29.0], "elements": "O Si O Si O O O O O O Si O Si O O O O Si O Si O O O Si O O Si O O O O Si Si Si O O Si O Si O O O O O O O Si Si Si O Si O Si Si O Si O O O O Si O Si Si O O O O O O Si O O Hf O O O O O O O Hf O O Hf O O Hf Hf Hf Hf O O O O O Hf O O O O O Hf O Hf Hf Hf O Hf O Hf Hf O O O Hf O Hf Hf O O O O Hf O O O O O O Hf O O Hf O O Hf O O Hf Hf O O O Ti Ti O O O O Ti Ti Ti O O V O O O O O V O O O O O Ti O", "tags": "1000110001011011010110111001100111110001110011100010011110000100000001001121121222111222111222112121122121211221121121122122122221122211211222111111111111111111111111111", "positions_angstrom": [[4.312, 3.999, 16.565], [8.499, 0.38, 6.387], [6.005, 5.307, 7.98], [9.253, 5.872, 6.922], [9.111, 3.539, 11.012], [6.866, 3.735, 9.961], [2.183, 1.842, 8.168], [8.112, 10.235, 7.83], [0.698, 2.908, 6.248], [9.021, 8.554, 10.469], [9.8, 2.844, 7.095], [10.493, 9.666, 12.366], [1.024, 2.22, 9.262], [5.594, 0.103, 7.361], [3.849, 2.594, 13.785], [0.577, 1.597, 10.683], [1.512, 9.627, 7.837], [4.971, 0.678, 10.922], [10.091, 1.973, 8.431], [9.026, 9.663, 11.659], [4.326, 4.246, 9.569], [7.318, 10.379, 5.375], [6.245, 0.77, 9.84], [8.154, 7.6, 9.425], [5.129, 0.6, 12.534], [7.854, 5.862, 6.09], [1.434, 7.113, 6.073], [10.014, 2.103, 12.998], [2.606, 8.202, 9.836], [1.994, 0.681, 5.808], [9.397, 4.352, 7.461], [9.668, 2.022, 11.42], [3.28, 3.422, 10.453], [2.973, 3.848, 13.422], [8.452, 3.916, 14.376], [6.884, 8.616, 9.045], [5.011, 2.874, 6.172], [5.503, 6.865, 5.872], [4.252, 7.87, 5.88], [8.004, 9.375, 12.89], [6.117, 5.093, 14.712], [3.908, 1.908, 10.61], [9.069, 6.907, 8.186], [4.816, 9.271, 5.164], [8.736, 0.71, 11.156], [3.819, 7.576, 12.213], [7.863, 4.647, 10.87], [2.5, 8.381, 8.228], [2.096, 2.129, 6.564], [8.59, 2.023, 6.365], [3.374, 8.739, 11.168], [5.71, 4.23, 5.591], [5.738, 3.947, 8.856], [1.334, 9.533, 13.21], [8.339, 6.51, 14.443], [7.527, 5.174, 13.926], [4.121, 9.07, 14.758], [1.685, 7.072, 7.692], [0.053, 6.23, 5.954], [9.991, 10.393, 6.081], [1.025, 9.971, 6.306], [7.939, 6.151, 10.236], [6.66, 10.376, 8.543], [6.28, 5.552, 6.378], [3.852, 8.416, 7.347], [5.303, 1.534, 5.29], [3.381, 3.003, 6.138], [5.571, 2.79, 7.717], [1.128, 8.597, 5.478], [1.788, 3.566, 9.802], [5.718, 0.02, 5.738], [2.946, 6.941, 5.387], [7.669, 5.615, 16.842], [3.904, 0.649, 14.144], [6.379, 9.219, 22.016], [1.225, 7.719, 19.431], [9.865, 10.476, 17.866], [6.377, 3.972, 22.017], [4.914, 6.98, 16.162], [8.13, 3.646, 23.828], [8.129, 8.898, 23.829], [4.627, 5.086, 22.311], [5.972, 5.468, 18.501], [1.4, 10.382, 20.194], [10.134, 1.082, 19.579], [9.878, 9.22, 22.013], [1.136, 1.204, 23.776], [8.128, 10.335, 22.303], [10.057, 6.679, 19.626], [0.768, 0.64, 16.284], [7.913, 4.195, 18.494], [9.881, 1.246, 21.822], [4.63, 1.204, 23.775], [2.876, 3.973, 22.018], [0.902, 5.126, 20.17], [8.17, 0.199, 20.075], [4.63, 10.334, 22.304], [2.147, 6.628, 15.971], [1.126, 3.644, 23.836], [0.02, 5.206, 15.309], [6.295, 8.494, 18.262], [6.378, 6.496, 21.826], [2.878, 7.75, 23.408], [8.415, 7.921, 19.495], [2.878, 2.497, 23.403], [2.75, 1.499, 19.733], [9.879, 2.5, 23.404], [6.835, 2.883, 19.565], [8.254, 9.204, 17.879], [1.124, 8.897, 23.83], [1.128, 5.085, 22.31], [6.322, 1.079, 19.638], [7.226, 9.133, 15.961], [2.881, 1.25, 21.816], [7.754, 1.174, 14.926], [2.959, 8.632, 19.655], [4.624, 3.644, 23.832], [6.423, 6.996, 19.669], [3.372, 7.337, 14.159], [9.882, 3.969, 22.017], [8.121, 1.207, 23.773], [1.703, 4.099, 16.999], [1.134, 6.457, 23.78], [1.127, 10.336, 22.302], [2.55, 9.813, 12.128], [2.883, 6.5, 21.823], [2.877, 9.224, 22.021], [9.878, 6.496, 21.826], [8.13, 6.456, 23.781], [9.901, 5.3, 18.111], [5.103, 8.99, 16.628], [6.377, 1.247, 21.817], [4.63, 8.894, 23.829], [6.379, 7.748, 23.408], [4.447, 0.113, 20.198], [8.107, 5.417, 20.147], [9.879, 7.752, 23.405], [1.001, 2.516, 20.284], [4.531, 7.527, 20.031], [6.376, 2.499, 23.401], [8.13, 5.086, 22.308], [4.629, 6.453, 23.785], [9.455, 7.812, 17.004], [3.518, 9.2, 17.841], [8.248, 9.93, 14.626], [5.726, 5.349, 16.498], [4.366, 1.782, 18.257], [7.275, 4.964, 12.345], [3.102, 4.18, 11.872], [1.452, 1.332, 18.126], [6.662, 1.588, 16.281], [10.099, 3.226, 14.397], [9.155, 6.314, 16.116], [2.732, 1.732, 16.044], [4.464, 9.702, 10.474], [3.337, 2.816, 17.267], [6.845, 3.261, 16.871], [1.783, 0.15, 14.356], [1.46, 3.715, 14.05], [10.302, 2.241, 15.864], [7.016, 0.554, 17.769], [1.728, 5.086, 15.587], [3.241, 5.236, 14.276], [1.573, 8.053, 13.818], [2.782, 3.451, 18.964], [9.544, 2.859, 18.771], [5.148, 0.617, 15.744], [0.817, 3.849, 18.918], [9.908, 9.954, 15.23]]}, "structure_after_r2SCAN": {"cell_angstrom": [10.5, 10.5, 29.0], "elements": "O Si O Si O O O O O O Si O Si O O O O Si O Si O O O Si O O Si O O O O Si Si Si O O Si O Si O O O O O O O Si Si Si O Si O Si Si O Si O O O O Si O Si Si O O O O O O Si O O Hf O O O O O O O Hf O O Hf O O Hf Hf Hf Hf O O O O O Hf O O O O O Hf O Hf Hf Hf O Hf O Hf Hf O O O Hf O Hf Hf O O O O Hf O O O O O O Hf O O Hf O O Hf O O Hf Hf O O O Ti Ti O O O O Ti Ti Ti O O V O O O O O V O O O O O Ti O", "tags": "1000110001011011010110111001100111110001110011100010011110000100000001001121121222111222111222112121122121211221121121122122122221122211211222111111111111111111111111111", "positions_angstrom": [[4.254, 3.949, 16.369], [8.499, 0.38, 6.387], [6.005, 5.307, 7.98], [9.253, 5.872, 6.922], [9.152, 3.523, 10.857], [6.84, 3.732, 9.979], [2.183, 1.842, 8.168], [8.112, 10.235, 7.83], [0.698, 2.908, 6.248], [9.059, 8.543, 10.372], [9.8, 2.844, 7.095], [10.534, 9.634, 12.229], [1.025, 2.223, 9.245], [5.594, 0.103, 7.361], [3.9, 2.588, 13.705], [0.615, 1.582, 10.666], [1.512, 9.627, 7.837], [4.967, 0.713, 10.834], [10.091, 1.973, 8.431], [9.056, 9.642, 11.558], [4.308, 4.267, 9.52], [7.318, 10.379, 5.375], [6.269, 0.816, 9.807], [8.139, 7.599, 9.39], [5.145, 0.6, 12.436], [7.854, 5.862, 6.09], [1.434, 7.113, 6.073], [9.951, 2.146, 12.915], [2.609, 8.183, 9.828], [1.994, 0.681, 5.808], [9.397, 4.352, 7.461], [9.672, 2.016, 11.335], [3.256, 3.441, 10.387], [2.988, 3.821, 13.35], [8.438, 3.918, 14.442], [6.866, 8.629, 9.046], [5.011, 2.874, 6.172], [5.503, 6.865, 5.872], [4.252, 7.87, 5.88], [8.021, 9.286, 12.754], [6.1, 5.15, 14.553], [3.881, 1.924, 10.543], [9.069, 6.907, 8.186], [4.816, 9.271, 5.164], [8.757, 0.692, 11.074], [3.948, 7.595, 12.122], [7.908, 4.64, 10.806], [2.5, 8.381, 8.228], [2.096, 2.129, 6.564], [8.59, 2.023, 6.365], [3.441, 8.748, 11.1], [5.71, 4.23, 5.591], [5.738, 3.947, 8.856], [1.346, 9.469, 13.103], [8.379, 6.51, 14.424], [7.573, 5.18, 13.893], [4.08, 9.076, 14.62], [1.685, 7.072, 7.692], [0.053, 6.23, 5.954], [9.991, 10.393, 6.081], [1.025, 9.971, 6.306], [7.916, 6.149, 10.19], [6.66, 10.376, 8.543], [6.28, 5.552, 6.378], [3.852, 8.416, 7.347], [5.303, 1.534, 5.29], [3.381, 3.003, 6.138], [5.571, 2.79, 7.717], [1.128, 8.597, 5.478], [1.756, 3.593, 9.755], [5.718, 0.02, 5.738], [2.946, 6.941, 5.387], [7.539, 5.639, 16.743], [3.853, 0.618, 13.976], [6.213, 9.087, 21.743], [1.077, 7.607, 19.211], [9.724, 10.391, 17.644], [6.21, 3.84, 21.744], [4.828, 6.999, 15.96], [7.963, 3.514, 23.555], [7.963, 8.766, 23.556], [4.461, 4.955, 22.038], [5.769, 5.361, 18.28], [1.249, 10.264, 19.932], [9.996, 0.996, 19.348], [9.712, 9.089, 21.739], [0.969, 1.072, 23.502], [7.961, 10.203, 22.029], [9.886, 6.599, 19.279], [0.693, 0.515, 16.115], [7.791, 4.061, 18.248], [9.715, 1.114, 21.548], [4.463, 1.072, 23.502], [2.709, 3.842, 21.745], [0.708, 5.028, 19.88], [8.009, 0.056, 19.776], [4.463, 10.202, 22.03], [2.14, 6.602, 15.913], [0.96, 3.512, 23.563], [0.034, 5.219, 15.131], [6.143, 8.464, 18.144], [6.212, 6.365, 21.553], [2.711, 7.618, 23.134], [8.212, 7.834, 19.452], [2.711, 2.365, 23.13], [2.616, 1.365, 19.485], [9.712, 2.368, 23.13], [6.712, 2.775, 19.33], [8.116, 9.146, 17.861], [0.957, 8.765, 23.557], [0.962, 4.953, 22.037], [6.119, 0.998, 19.366], [7.22, 8.981, 15.877], [2.714, 1.118, 21.542], [7.81, 0.985, 14.762], [2.807, 8.52, 19.419], [4.458, 3.512, 23.558], [6.261, 6.888, 19.455], [3.437, 7.309, 14.034], [9.715, 3.837, 21.744], [7.955, 1.075, 23.5], [1.639, 4.021, 16.831], [0.968, 6.325, 23.506], [0.961, 10.205, 22.029], [2.615, 9.804, 12.084], [2.716, 6.368, 21.55], [2.71, 9.093, 21.748], [9.711, 6.364, 21.553], [7.964, 6.324, 23.508], [9.782, 5.128, 17.777], [5.038, 9.011, 16.476], [6.21, 1.115, 21.544], [4.463, 8.762, 23.556], [6.213, 7.616, 23.134], [4.271, -0.036, 19.943], [7.975, 5.301, 19.856], [9.712, 7.62, 23.132], [0.873, 2.41, 20.068], [4.37, 7.416, 19.799], [6.21, 2.367, 23.128], [7.964, 4.954, 22.035], [4.462, 6.322, 23.512], [9.427, 7.637, 17.209], [3.394, 9.154, 17.617], [8.259, 9.723, 14.525], [5.62, 5.358, 16.33], [4.301, 1.712, 18.094], [7.429, 4.941, 12.312], [3.087, 4.186, 11.808], [1.287, 1.257, 17.924], [6.665, 1.509, 16.03], [10.102, 3.231, 14.331], [9.141, 6.223, 16.125], [2.69, 1.673, 15.907], [4.462, 9.744, 10.355], [3.282, 2.783, 17.085], [6.783, 3.19, 16.612], [1.739, 0.106, 14.238], [1.486, 3.645, 13.976], [10.244, 2.129, 15.71], [6.868, 0.465, 17.541], [1.724, 5.086, 15.466], [3.234, 5.225, 14.187], [1.623, 7.98, 13.667], [2.685, 3.333, 18.783], [9.416, 2.754, 18.539], [5.118, 0.583, 15.556], [0.703, 3.714, 18.678], [9.939, 9.713, 15.074]]}, "run_times": ["melt and quench of 2 cells with the learned potential PET-MAD, 64 runs (169 atoms): 1,965 to 6,290 s each on 4 vCPUs (AMD EPYC, Intel Xeon).", "r²SCAN relaxation, 128 runs (169 atoms): 113 to 1,026 s each on 16 vCPUs (AMD EPYC, Intel Xeon).", "HSE06 single point, 4 runs (169 atoms): 698 to 1,092 s each on 16 vCPUs (AMD EPYC, Intel Xeon)."]}